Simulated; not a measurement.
{"formula": "VFeNiPt", "space_group": "I-4m2", "property": "relaxed structure and formation energy", "method": {"name": "r²SCAN", "program": "dft", "known_error": "On magnetic metals in our tests, it missed measured formation enthalpies by 0.08 eV per atom and volumes by 2% on average. Its competing phases and elements may have used any of our builds. Put on one zero, their energies agreed within 0.13 meV per atom in nine of ten, but about one magnetic run in fifty ended in another state."}, "notes": ["A learned potential took the relaxation's first steps, and DFT finished it. No distortion of lower symmetry was looked for, except any that an order of spins or orbitals brings, so the crystal may be unstable against one.", "The values with spin–orbit coupling rest on a further run, with no atom moved and the spins started along c. All the others leave it out.", "The hull is built from a list of measured and predicted phases of these elements, in the same method. Most of those were relaxed by a learned potential and then loosely by DFT, which in a few left the potential's cell as it was.", "In our tests the cohesive energies of 22 transition metals missed by 0.4 eV per atom on average, and a compound carries its elements' errors in proportion.", "The states at the Fermi level are averaged over about 0.1 eV.", "Our list of phases has no other structure of this formula, so none was compared.", "r²SCAN puts the magnetic metals Cr, Fe and Co too low in energy beside many of their compounds, so one that has been made can seem unstable, most of all where that element is among its competing phases. In our tests, the formation energies of CoSb, Co₂P, Zr₂Co, HfCo₂, FeGe, FeSi and Cr₃Si lay about 0.1 to 0.2 eV per atom above measured ones, but those of Pt's alloys with Cr or Fe (CrPt₃, FePt, FePt₃ and Fe₃Pt) lay about as far below.", "r²SCAN can give a metal moments that are too large, or that the real one lacks, and can choose the wrong order."], "values": {"formation_energy_eV_per_atom": -0.322, "energy_above_hull_meV_per_atom": 70, "cohesive_energy_eV_per_atom": 5.24, "band_gap_eV": 0.0, "states_at_fermi_level_per_eV_per_atom": 0.76, "unenhanced_sommerfeld_coefficient_mJ_per_K2_per_mol_of_atoms": 1.8, "density_g_per_cm3": 11.68, "volume_Å3_per_atom": 12.81, "magnetic_order": "ferrimagnetic", "kind_of_order_is_decided_in_this_method": true, "net_moment_μB_per_formula_unit": 1.51, "formation_energy_with_spin_orbit_eV_per_atom": -0.321, "band_gap_with_spin_orbit_eV": 0.0, "states_at_fermi_level_with_spin_orbit_per_eV_per_atom": 0.78, "dimensions_of_bonding": 3, "is_polar": false, "nearest_neighbours_Å": {"Fe–Pt": 2.63, "V–Ni": 2.63}, "neighbours": {"V": "4 Ni at 2.63 Å, 4 Fe at 2.63 Å and 4 Pt at 2.63 Å [cuboctahedron]", "Fe": "4 Pt at 2.63 Å, 4 V at 2.63 Å and 4 Ni at 2.63 Å [cuboctahedron]", "Ni": "4 V at 2.63 Å, 4 Fe at 2.63 Å and 4 Pt at 2.63 Å [cuboctahedron]", "Pt": "4 Fe at 2.63 Å, 4 V at 2.63 Å and 4 Ni at 2.63 Å [cuboctahedron]"}, "shortest_distances_of_other_pairs_Å": {"V–V": 3.71, "Fe–Fe": 3.71, "Ni–Ni": 3.71, "Pt–Pt": 3.71}, "lowest_mixture_of_other_formulas": [{"formula": "FeNi", "space_group": "P4/mmm", "share_of_atoms": 0.5, "formation_energy_eV_per_atom": -0.105, "structure_is_from": "the Materials Project"}, {"formula": "VPt", "space_group": "Pmma", "share_of_atoms": 0.5, "formation_energy_eV_per_atom": -0.678, "structure_is_from": "the Materials Project"}], "energy_above_that_mixture_meV_per_atom": 70}, "structure": {"cell": {"a": 3.714, "c": 7.43}, "sites": [["V", "2a", 0, 0, 0], ["Fe", "2c", 0, 0.5, 0.25], ["Ni", "2b", 0, 0, 0.5], ["Pt", "2d", 0, 0.5, 0.75]], "relaxed_in": "r²SCAN", "before_relaxation": {"source": "a calculated one from the Alexandria database", "space_group": "I-4m2", "cell": {"a": 3.731, "c": 7.386}, "sites": [["V", "2a", 0, 0, 0], ["Fe", "2c", 0, 0.5, 0.25], ["Ni", "2b", 0, 0, 0.5], ["Pt", "2d", 0, 0.5, 0.75]]}}, "notes_on_the_results": {"notes": ["The formation energy is relative to bcc V, ferromagnetic bcc Fe, ferromagnetic fcc Ni and fcc Pt."]}, "run_times": {"relaxation_and_ground_state": ["The learned potential PET-OMat, first guess at the structure, which DFT may not use (4 atoms): 9 s on 4 vCPUs (AMD EPYC).", "r²SCAN single point (4 atoms, 200 k-points, spin-polarised): 55 s on 4 vCPUs (AMD EPYC).", "r²SCAN relaxation (4 atoms, 800 k-points, spin-polarised, 5 steps): 17 s on 4 vCPUs (AMD EPYC).", "r²SCAN relaxation, 2 runs (spin-polarised): 27 s (4 atoms, 3,888 k-points, 5 steps) and 28 s (8 atoms, 384 k-points, 9 steps) on 16 vCPUs (AMD EPYC).", "r²SCAN single point, 7 runs (light settings): from 8 s (4 atoms, 864 k-points) to 38 s (16 atoms, 216 k-points, spin-polarised) on 4 vCPUs (AMD EPYC), summing to 1.9 min.", "r²SCAN single point, 6 runs (spin-polarised): from 13 s (8 atoms, 512 k-points, light settings) to 22 s (16 atoms, 216 k-points, light settings) on 16 vCPUs (AMD EPYC), summing to 1.8 min.", "r²SCAN single point with band energies (4 atoms, 3,888 k-points, bands at 336 k-points, spin-polarised): 12 s on 16 vCPUs (AMD EPYC).", "r²SCAN single point with density of states (4 atoms, 3,456 k-points, spin-polarised): 15 s on 16 vCPUs (AMD EPYC).", "r²SCAN+SOC single point with density of states (4 atoms, 3,456 k-points): 37 s on 16 vCPUs (AMD EPYC).", "Together these used 73 vCPU-minutes."]}}